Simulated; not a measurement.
{"material": "TaV₂ on Ge(110)", "family": "metallic compounds on silicon and germanium", "design": {"semiconductor": "Ge", "face": "(110)", "contact": "TaV2"}, "name": "TaV₂ on Ge(110)", "semiconductor": "Ge", "semiconductor_face": "(110)", "contact": "TaV2", "contact_structure": "relaxed from COD 1527465", "contact_space_group": "Fd-3m", "spin": "none, so any magnetic order is left out", "terminating_element": null, "segregated_element": null, "method": "Periodic cells of alternating semiconductor and contact, each with two interfaces and its own orientation of the contact, which takes the strain. The learned potential PET-MAD chose each cell's endings and arrangement. Our DFT code then relaxed all but the semiconductor's middle in r²SCAN (PAW, 480 eV). A barrier joins r²SCAN's Fermi level to the bulk's HSE06 band edges through the electrostatic potential in that middle, with spin–orbit coupling in the valence edge. It and the interface energy are means of the cell's two interfaces. The interface energy is against the bulk semiconductor and the strained contact, whose strain energy is the learned potential's, at the chemical potentials given, which are in the middle of any range that is left free, and against the pure element for any added atoms. That with no reservoir has each cell at the potentials that favour it least, of those that the two crystals allow. A relaxation has settled once its forces are under 0.12 eV/Å and the next step promises under 0.03 eV, or once they are under 0.35 eV/Å and two steps have gained under 0.03 eV.", "check_against_measurements": {"summary": "This method failed its comparison with measurements on such contacts. Against published barriers of 12 compound contacts on Si and Ge, half of them sputtered nitrides and most with one reading, it was 0.30 eV off (root mean square). The difference between two contacts was 0.36 eV off, which is worse than the 0.26 eV of predicting none, and had the right sign in only 7 of 18 pairs that differ by 0.2 eV or more. Three of the nitrides, including the worst miss, had an amorphous layer at the interface, which the calculation lacks, but it fails without them too. SiGe and interface energies are unchecked. So these values are this method's, and aren't known to be a real contact's.", "properties": {}}, "known_limit": "In the comparison with measurements, six of the seven contacts on Ge whose electron barriers were calculated under 0.35 eV measure 0.49 to 0.60 eV. So a low calculated electron barrier on Ge, or a high one for holes, is probably not a real contact's.", "notes": ["every interface is clean and at 0 K; the search lets the outer 3 to 4 Å of each crystal mix, which for a reactive metal can take up most or all of the contact, as that may be only 11 Å thick", "the search is short and can miss the lowest arrangement, and the barriers have no image lowering or band bending", "the k-mesh is shifted to leave out the zone's centre, so states at a band's very edge aren't sampled; a negative barrier means that the Fermi level lies in the band, and its size is rough", "VASP supplied the band edges' small steps from the k-mesh to the true extrema, and the spin–orbit shift"], "caution": "Some of these results are doubtful; see the notes after them.", "electron_barrier_eV": 0.75, "hole_barrier_eV": -0.1, "hse06_band_gap_eV": 0.65, "interface_energy_J_per_m2": 0.41, "interface_energy_with_no_reservoir_J_per_m2": 0.46, "values_are": "means over the cells", "cells_without_a_result": 0, "barrier_standard_error_eV": 0.14, "barrier_standard_error_is": "from the 0.14 eV by which such a contact's cells usually scatter", "chemical_potentials_against_the_elements_eV": {"Ge": 0.0, "Ta": -0.18, "V": -0.09}, "cells": [{"contact_face": "(110)", "contact_strains_percent": [-2.1, -2.1], "area_angstrom2": 68.3, "formula": "Ge76Ta22V40", "electron_barrier_eV": 0.75, "hole_barrier_eV": -0.1, "interface_energy_J_per_m2": 0.41, "depth_of_the_deepest_atom_whose_bonding_differs_from_the_bulks_angstrom": 3.5, "k_mesh": [4, 4, 1], "largest_force_eV_per_angstrom": 0.122, "relaxation_settled": true, "thickest_mixed_layer_angstrom": 2.0, "contact_atoms": 62, "contact_atoms_over_3.6_angstrom_from_the_semiconductors": 34, "structure_from_the_learned_potential": {"lattice_angstrom": [[4.013, 5.676, 0.0], [-8.027, 5.676, 0.0], [-4.227, -0.681, 37.336]], "species": ["V", "V", "V", "V", "Ta", "V", "Ta", "V", "Ta", "V", "Ta", "V", "Ge", "Ge", "V", "V", "Ge", "Ge", "Ge", "V", "V", "Ge", "Ge", "Ge", "Ge", "Ge", "Ge", "Ge", "Ge", "Ge", "Ge", "Ge", "Ge", "Ge", "Ge", "Ge", "Ge", "Ge", "Ge", "Ge", "Ge", "Ge", "Ge", "Ge", "Ge", "Ge", "Ge", "Ge", "Ge", "Ge", "Ge", "Ge", "Ge", "Ge", "Ge", "Ge", "Ge", "Ge", "Ge", "Ge", "Ge", "Ge", "Ge", "Ge", "Ge", "Ge", "Ge", "Ge", "Ge", "Ge", "Ge", "Ge", "Ge", "Ge", "Ge", "Ge", "Ge", "Ge", "Ge", "Ge", "Ge", "Ge", "Ge", "Ge", "Ta", "Ta", "Ge", "Ge", "Ge", "Ge", "Ge", "Ge", "Ge", "Ge", "V", "V", "V", "V", "Ta", "Ta", "Ta", "Ta", "V", "V", "V", "V", "Ta", "Ta", "Ta", "Ta", "V", "V", "V", "V", "V", "V", "V", "V", "Ta", "Ta", "Ta", "Ta", "V", "V", "V", "V", "V", "V", "V", "V", "Ta", "Ta", "Ta", "Ta", "V", "V", "V", "V"], "cartesian_positions_angstrom": [[-3.306, 4.706, -15.526], [0.74, 6.126, -15.519], [-3.338, 8.935, -15.455], [0.674, 1.861, -15.418], [-1.753, 6.893, -14.272], [-7.308, 5.343, -14.229], [-4.891, 6.851, -14.288], [-5.304, 3.977, -14.174], [-0.842, 3.939, -14.178], [-3.27, 2.618, -14.123], [2.19, 3.953, -14.155], [-1.294, 1.143, -14.015], [0.517, 5.978, -13.097], [-3.328, 5.082, -13.059], [-3.272, 8.742, -12.728], [0.682, 1.708, -12.668], [3.486, 5.154, -12.049], [-0.788, 8.395, -11.966], [-1.789, 2.865, -11.856], [-5.965, 5.159, -11.81], [-1.49, 5.788, -11.585], [0.708, 3.918, -11.576], [-5.081, 7.502, -11.626], [-3.781, 5.253, -10.404], [-2.625, 7.701, -10.33], [0.253, 5.663, -9.842], [-1.667, 1.397, -9.846], [-7.284, 6.236, -9.748], [-6.037, 8.283, -8.2], [-4.006, 4.272, -8.094], [-4.068, 10.022, -8.109], [-2.076, 8.592, -8.037], [-1.979, 2.907, -7.949], [0.111, 4.176, -7.915], [-2.007, 7.095, -6.02], [-6.02, 7.095, -6.02], [2.007, 7.095, -6.02], [-4.013, 5.676, -6.02], [-8.027, 5.676, -6.02], [0.0, 5.676, -6.02], [-4.013, 4.257, -4.013], [-4.013, 9.932, -4.013], [0.0, 4.257, -4.013], [-2.007, 8.514, -4.013], [-6.02, 8.514, -4.013], [-2.007, 2.838, -4.013], [-2.007, 7.095, -2.007], [-6.02, 7.095, -2.007], [2.007, 7.095, -2.007], [-4.013, 5.676, -2.007], [-8.027, 5.676, -2.007], [0.0, 5.676, -2.007], [-4.013, 4.257, 0.0], [-4.013, 9.932, 0.0], [0.0, 4.257, 0.0], [-2.007, 8.514, 0.0], [-6.02, 8.514, 0.0], [-2.007, 2.838, 0.0], [-2.007, 7.095, 2.007], [-6.02, 7.095, 2.007], [2.007, 7.095, 2.007], [-4.013, 5.676, 2.007], [-8.027, 5.676, 2.007], [0.0, 5.676, 2.007], [-4.013, 4.257, 4.013], [-4.013, 9.932, 4.013], [0.0, 4.257, 4.013], [-2.007, 8.514, 4.013], [-6.02, 8.514, 4.013], [-2.007, 2.838, 4.013], [-2.007, 7.095, 6.02], [-6.02, 7.095, 6.02], [2.007, 7.095, 6.02], [-4.013, 5.676, 6.02], [-8.027, 5.676, 6.02], [0.0, 5.676, 6.02], [-2.455, 3.422, 7.476], [-1.949, 8.439, 8.166], [-0.027, 4.124, 7.826], [-3.956, 9.962, 8.147], [1.979, 2.666, 8.184], [0.239, 5.973, 9.5], [-4.926, 5.093, 8.632], [-1.322, 1.928, 9.266], [-3.59, 3.099, 9.881], [-7.356, 6.193, 9.909], [-1.479, 4.562, 10.686], [2.328, 4.941, 10.627], [-1.977, 7.787, 10.65], [-5.168, 7.38, 10.696], [-3.79, 5.152, 11.687], [0.293, 2.4, 11.701], [-3.247, 9.946, 11.683], [0.73, 7.115, 11.88], [0.481, 4.735, 12.652], [-3.542, 7.56, 12.647], [-1.563, 6.134, 12.838], [2.502, 3.358, 12.745], [-2.001, 3.359, 13.07], [-1.029, 8.92, 13.023], [-6.026, 6.209, 13.016], [3.028, 6.117, 13.032], [-3.531, 5.448, 14.201], [0.505, 2.644, 14.198], [-3.526, 9.675, 14.179], [0.476, 6.804, 14.277], [-1.019, 4.73, 15.463], [-2.031, 7.554, 15.445], [-5.025, 7.58, 15.428], [1.999, 4.725, 15.438], [-5.532, 4.722, 15.472], [-3.531, 3.301, 15.506], [-1.511, 1.889, 15.502], [0.495, 0.476, 15.481], [-3.528, 5.442, 16.767], [0.491, 2.61, 16.767], [0.48, 6.844, 16.789], [-3.527, 9.688, 16.756], [-2.02, 3.312, 18.046], [-6.03, 6.155, 18.018], [2.993, 6.145, 18.029], [-1.022, 8.975, 18.034], [-1.521, 6.142, 18.04], [2.492, 3.308, 18.018], [-3.527, 7.564, 18.024], [0.482, 4.725, 18.035], [-3.523, 9.695, 19.277], [0.477, 6.858, 19.327], [-3.524, 5.432, 19.292], [0.486, 2.601, 19.311], [-2.014, 7.568, 20.619], [1.984, 4.729, 20.576], [-1.026, 4.719, 20.63], [-5.021, 7.568, 20.584], [-5.526, 4.72, 20.578], [-1.54, 1.897, 20.611], [0.488, 0.476, 20.567], [-3.536, 3.297, 20.627]]}, "structure_relaxed_in_r2scan": {"lattice_angstrom": [[4.013, 5.676, 0.0], [-8.027, 5.676, 0.0], [-4.216, -0.707, 37.382]], "species": ["V", "V", "V", "V", "Ta", "V", "Ta", "V", "Ta", "V", "Ta", "V", "Ge", "Ge", "V", "V", "Ge", "Ge", "Ge", "V", "V", "Ge", "Ge", "Ge", "Ge", "Ge", "Ge", "Ge", "Ge", "Ge", "Ge", "Ge", "Ge", "Ge", "Ge", "Ge", "Ge", "Ge", "Ge", "Ge", "Ge", "Ge", "Ge", "Ge", "Ge", "Ge", "Ge", "Ge", "Ge", "Ge", "Ge", "Ge", "Ge", "Ge", "Ge", "Ge", "Ge", "Ge", "Ge", "Ge", "Ge", "Ge", "Ge", "Ge", "Ge", "Ge", "Ge", "Ge", "Ge", "Ge", "Ge", "Ge", "Ge", "Ge", "Ge", "Ge", "Ge", "Ge", "Ge", "Ge", "Ge", "Ge", "Ge", "Ge", "Ta", "Ta", "Ge", "Ge", "Ge", "Ge", "Ge", "Ge", "Ge", "Ge", "V", "V", "V", "V", "Ta", "Ta", "Ta", "Ta", "V", "V", "V", "V", "Ta", "Ta", "Ta", "Ta", "V", "V", "V", "V", "V", "V", "V", "V", "Ta", "Ta", "Ta", "Ta", "V", "V", "V", "V", "V", "V", "V", "V", "Ta", "Ta", "Ta", "Ta", "V", "V", "V", "V"], "cartesian_positions_angstrom": [[-3.314, 4.734, -15.545], [0.714, 6.121, -15.509], [-3.356, 8.949, -15.446], [0.667, 1.866, -15.412], [-1.769, 6.905, -14.317], [-7.305, 5.355, -14.24], [-4.896, 6.848, -14.295], [-5.298, 3.999, -14.192], [-0.846, 3.969, -14.188], [-3.271, 2.622, -14.164], [2.178, 3.94, -14.183], [-1.316, 1.11, -14.048], [0.495, 6.003, -13.077], [-3.281, 5.085, -13.076], [-3.244, 8.744, -12.741], [0.668, 1.694, -12.723], [3.497, 5.133, -12.074], [-0.796, 8.378, -12.032], [-1.752, 2.839, -11.896], [-5.932, 5.155, -11.832], [-1.487, 5.83, -11.558], [0.778, 3.889, -11.6], [-5.11, 7.541, -11.645], [-3.765, 5.234, -10.41], [-2.564, 7.755, -10.346], [0.273, 5.621, -9.853], [-1.674, 1.397, -9.852], [-7.333, 6.163, -9.74], [-6.058, 8.269, -8.208], [-4.016, 4.282, -8.09], [-4.1, 9.984, -8.076], [-2.09, 8.6, -8.03], [-1.992, 2.898, -7.96], [0.105, 4.162, -7.899], [-2.007, 7.095, -6.02], [-6.02, 7.095, -6.02], [2.007, 7.095, -6.02], [-4.013, 5.676, -6.02], [-8.027, 5.676, -6.02], [0.0, 5.676, -6.02], [-4.013, 4.257, -4.013], [-4.013, 9.932, -4.013], [0.0, 4.257, -4.013], [-2.007, 8.514, -4.013], [-6.02, 8.514, -4.013], [-2.007, 2.838, -4.013], [-2.007, 7.095, -2.007], [-6.02, 7.095, -2.007], [2.007, 7.095, -2.007], [-4.013, 5.676, -2.007], [-8.027, 5.676, -2.007], [0.0, 5.676, -2.007], [-4.013, 4.257, 0.0], [-4.013, 9.932, 0.0], [0.0, 4.257, 0.0], [-2.007, 8.514, 0.0], [-6.02, 8.514, 0.0], [-2.007, 2.838, 0.0], [-2.007, 7.095, 2.007], [-6.02, 7.095, 2.007], [2.007, 7.095, 2.007], [-4.013, 5.676, 2.007], [-8.027, 5.676, 2.007], [0.0, 5.676, 2.007], [-4.013, 4.257, 4.013], [-4.013, 9.932, 4.013], [0.0, 4.257, 4.013], [-2.007, 8.514, 4.013], [-6.02, 8.514, 4.013], [-2.007, 2.838, 4.013], [-2.007, 7.095, 6.02], [-6.02, 7.095, 6.02], [2.007, 7.095, 6.02], [-4.013, 5.676, 6.02], [-8.027, 5.676, 6.02], [0.0, 5.676, 6.02], [-2.437, 3.425, 7.49], [-1.949, 8.456, 8.124], [-0.014, 4.095, 7.801], [-3.948, 9.98, 8.119], [2.027, 2.705, 8.183], [0.161, 5.962, 9.481], [-4.912, 5.075, 8.586], [-1.347, 1.897, 9.275], [-3.612, 3.066, 9.901], [-7.382, 6.146, 9.931], [-1.446, 4.475, 10.721], [2.259, 4.985, 10.694], [-2.016, 7.766, 10.625], [-5.25, 7.468, 10.688], [-3.778, 5.114, 11.663], [0.27, 2.379, 11.707], [-3.294, 9.934, 11.694], [0.768, 7.073, 11.87], [0.46, 4.711, 12.746], [-3.574, 7.523, 12.662], [-1.573, 6.124, 12.886], [2.484, 3.319, 12.863], [-2.02, 3.326, 13.1], [-1.034, 8.898, 12.994], [-6.027, 6.167, 13.015], [3.02, 6.118, 13.084], [-3.542, 5.414, 14.199], [0.499, 2.597, 14.215], [-3.521, 9.667, 14.194], [0.463, 6.813, 14.273], [-1.028, 4.724, 15.479], [-2.05, 7.531, 15.442], [-5.029, 7.567, 15.434], [1.978, 4.702, 15.463], [-5.542, 4.712, 15.473], [-3.543, 3.285, 15.512], [-1.524, 1.879, 15.528], [0.49, 0.458, 15.5], [-3.534, 5.432, 16.782], [0.495, 2.596, 16.783], [0.461, 6.827, 16.802], [-3.536, 9.668, 16.766], [-2.036, 3.292, 18.076], [-6.039, 6.131, 18.049], [2.987, 6.137, 18.06], [-1.025, 8.972, 18.061], [-1.536, 6.138, 18.074], [2.488, 3.291, 18.05], [-3.533, 7.556, 18.05], [0.472, 4.709, 18.067], [-3.527, 9.679, 19.316], [0.458, 6.835, 19.363], [-3.532, 5.429, 19.336], [0.486, 2.593, 19.344], [-2.028, 7.546, 20.68], [1.977, 4.707, 20.63], [-1.032, 4.708, 20.67], [-5.014, 7.564, 20.636], [-5.527, 4.718, 20.611], [-1.545, 1.876, 20.642], [0.472, 0.477, 20.593], [-3.539, 3.274, 20.661]]}}], "notes_on_the_results": {"notes": ["at hole barriers under 0.02 eV the Fermi level is inside r²SCAN's own valence band, whose holes may hold the barrier up", "in its cell the two crystals have mixed, so the interface isn't abrupt: the barrier there is that of the mixed layer found, and not of the contact's own crystal and face, and the interface energy includes the heat of that reaction, as far as this thin cell and short search let it go"]}, "run_times": ["structure search with the learned potential PET-MAD (138 atoms): 724 s on 16 vCPUs (AMD EPYC).", "r²SCAN relaxation in our DFT code (138 atoms): 287 s on 16 vCPUs (AMD EPYC).", "r²SCAN single point in our DFT code (138 atoms): 1,236 s on 16 vCPUs (AMD EPYC)."]}